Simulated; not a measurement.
{"formula": "SrIn2Cl8", "space_group": "P2/c", "property": "relaxed structure and formation energy", "method": {"name": "r²SCAN+rVV10", "program": "dft", "known_error": "On layered crystals in our tests, it missed measured formation enthalpies by 0.08 eV per atom and volumes by 1.9% on average. Its competing phases and elements may have used any of our builds. Put on one zero, their energies agreed within 0.13 meV per atom in nine of ten, but about one magnetic run in fifty ended in another state."}, "notes": ["The hull is built from a list of measured and predicted phases of these elements, in the same method. Most of those were relaxed by a learned potential and then loosely by DFT, which in a few left the potential's cell as it was.", "A label such as Cl1 counts that element's sites, in the structure's order.", "The formation energy is relative to fcc Sr (ferromagnetic in r²SCAN+rVV10, unlike the real metal; the moments lower that metal by about 8 meV per Sr atom), fcc In and Cl₂ molecules.", "Our list of phases has no other structure of this formula, so none was compared.", "The gap of a halide in r²SCAN+rVV10 is typically 25 to 35% too narrow, by our tests."], "caution": "Some of these results are doubtful; see the notes after them.", "values": {"formation_energy_eV_per_atom": -1.786, "energy_above_hull_meV_per_atom": 76, "cohesive_energy_eV_per_atom": 3.4, "band_gap_eV": 4.0, "gap_is_direct": true, "least_direct_gap_eV": 4.0, "density_g_per_cm3": 3.1, "volume_Å3_per_atom": 29.28, "magnetic_order": "none", "dimensions_of_bonding": 2, "is_polar": false, "nearest_neighbours_Å": {"In–Cl": 2.37, "Sr–Cl": 3.0}, "neighbours": {"Sr": "8 Cl (4 at 3.00, 2 at 3.03 and 2 at 3.04 Å)", "In": "4 Cl (1 at 2.37, 1 at 2.38 and 2 at 2.39 Å) [InCl₄ tetrahedron, angles 97 to 117°]", "Cl1": "1 In at 2.39 Å and 1 Sr at 3.04 Å", "Cl2": "1 In at 2.38 Å and 1 Sr at 3.00 Å", "Cl3": "1 In at 2.37 Å and 1 Sr at 3.00 Å", "Cl4": "1 In at 2.39 Å and 1 Sr at 3.03 Å"}, "shortest_distances_of_other_pairs_Å": {"Sr–In": 3.97}, "lowest_mixture_of_other_formulas": [{"formula": "InCl3", "space_group": "C2/m", "share_of_atoms": 0.727, "formation_energy_eV_per_atom": -1.461, "structure_is_by_analogy": true}, {"formula": "SrCl2", "space_group": "Pnma", "share_of_atoms": 0.273, "formation_energy_eV_per_atom": -2.932, "structure_is_by_analogy": true}], "energy_above_that_mixture_meV_per_atom": 76}, "structure": {"cell": {"a": 6.655, "b": 7.184, "c": 13.505, "beta": 93.99}, "sites": [["Sr", "2e", 0, 0.1957, 0.25], ["In", "4g", 0.1687, 0.2453, 0.9127], ["Cl", "4g", 0.1604, 0.133, 0.6371], ["Cl", "4g", 0.1999, 0.3615, 0.078], ["Cl", "4g", 0.2821, 0.5031, 0.3177], ["Cl", "4g", 0.3442, 0.0364, 0.3816]], "relaxed_in": "r²SCAN+rVV10", "before_relaxation": {"source": "a guess, made by putting other elements into another crystal's structure, and relaxing or resizing it with learned potentials", "space_group": "P2/c", "cell": {"a": 7.571, "b": 7.293, "c": 13.202, "beta": 95}, "sites": [["Sr", "2e", 0, 0.1697, 0.25], ["In", "4g", 0.1733, 0.2568, 0.9208], ["Cl", "4g", 0.1219, 0.1497, 0.6241], ["Cl", "4g", 0.2221, 0.3342, 0.0959], ["Cl", "4g", 0.2498, 0.468, 0.3395], ["Cl", "4g", 0.3312, 0.0023, 0.3661]]}}, "notes_on_the_results": {"notes": ["DFT reaches this structure both by itself and after a learned potential has taken the relaxation's first steps. No distortion of lower symmetry was looked for, except any that an order of spins or orbitals brings, so the crystal may be unstable against one.", "The crystal's relaxation moved far from the starting structure.", "Through its 8 Cl, Sr shares edges with 2 In, and corners with 4 In. Through its 4 Cl, In shares an edge with 1 Sr, and corners with 2 Sr.", "The strongest bonds, judged by their lengths, form layers, and the shortest contact between those is Cl–Cl at 3.53 Å.", "The SrCl₂ in the mixture lies 9 meV per atom below a measured form, which is in space group Fm-3m (COD 1541509).", "No moments survive from a start with parallel spins.", "The band gap is direct, at Γ."]}, "run_times": {"relaxation_and_ground_state": ["The learned potential PET-MAD, first guess at the structure, which DFT may not use (22 atoms): 21 s on 4 vCPUs (AMD EPYC).", "r²SCAN+rVV10 single point, 2 runs (22 atoms, 18 k-points, spin-polarised): 10 to 12 s each on 16 vCPUs (Intel Xeon).", "r²SCAN+rVV10 relaxation, 4 runs (22 atoms): from 10 s (12 k-points, 4 steps) to 21 s (64 k-points, 2 steps) on 16 vCPUs (Intel Xeon), summing to 71 s.", "r²SCAN+rVV10 single point with band energies, 2 runs (22 atoms, 18 k-points): 9 s (bands at 5 k-points) and 43 s (bands at 68 k-points) on 16 vCPUs (Intel Xeon).", "Together these used 40 vCPU-minutes."]}}